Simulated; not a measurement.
{"material": "amorphous SiO₂/largely crystalline HfO₂ with an oxide layer of 75% Al and 25% Sr", "family": "dipole layers between amorphous silica and largely crystalline hafnia", "design": {"dopant": "Al", "codopant": "Sr", "share": 25}, "added_cations_1e14_per_cm2": {"Al": 5.44, "Sr": 1.81}, "method": "Learned potentials made this structure. NEP89 quenched the two films, and PET-MAD relaxed them, and then, with every mass set to 25 u, melted the middle of the stack at 5000 K, held it at 3200 K for 4.5 ps, cooled it to 1400 K in 9 ps and then to 100 K, and relaxed it. r²SCAN at 500 eV (PAW, Γ point, dipole correction) then relaxed it for up to 12 steps, towards 0.12 eV/Å. Atoms tagged 0 stayed where the potentials put them, and those tagged 2 moved as one body. The undoped stacks' and crystalline oxides' values were calculated beforehand in the DFT code, with the same PAW files. A threshold shift is the vacuum step of a blank, which is the same stack with a layer of HfO₂, less this stack's.", "check_against_measurements": "This method missed its check: for six elements, differences between mean shifts were 0.32 V off, where 0.25 was allowed and predicting no change gives 0.44. That supports a large change's direction, and not its size. The other quantities are unchecked. Measured with Al alone, in other stacks: +40 mV for each 10¹⁴/cm² (Suarez-Segovia et al., IEEE Electron Device Letters), and +0.12 V for 0.56 nm of its oxide (Zheng et al., IEEE Transactions on Electron Devices, 2022). Measured with Sr alone, in other stacks: the most negative of five caps of unknown dose (Kirsch et al., Applied Physics Letters, 2008), whose shifts were 0.25 to 0.6 V in size (Sivasubramani et al., VLSI Symposium 2007).", "limits": "There is no silicon channel, gate metal or fixed charge, and the layer was put at the interface by hand. The potentials have no explicit long-range electrostatics. PET-MAD's energies favour large dipoles more than r²SCAN's do, so it probably exaggerates differences between layers. The slab's free faces can set its gap. The melt's height is fixed by an assumed volume for each oxide, which the added thickness mostly repeats.", "note": "This is one small glass. Its step scatters from glass to glass by 0.6 to 1.2 V, depending on the layer, so only the mean of many is a prediction. A state's shares are as the DFT code divides it among the atoms, and another division would give other shares.", "zero_of_the_shifts": "The blank only adds HfO₂ to HfO₂, which should shift nothing, yet its vacuum step lies 0.26 ± 0.05 V from that of the stack with no layer, for an unknown cause. So the zero of these shifts is unsure by about that much, and those from the blank were mostly more negative than the measured ones. This layer's mean shift is negative from the blank and positive from the stack with no layer, so the calculation doesn't show which way it moves a threshold.", "threshold_shift_of_all_cells_V": {"mean": -0.218, "standard_error": 0.081, "cells": 128, "mean_from_the_stack_with_no_layer": 0.046}, "r2SCAN": {"vacuum_step_hafnia_less_silica_eV": 0.618, "slab_gap_eV": 2.955, "highest_filled_state_shares": {"O": 0.95, "Si": 0.0, "Hf": 0.03, "Al": 0.01, "Sr": 0.01}, "lowest_empty_state_shares": {"O": 0.58, "Si": 0.38, "Hf": 0.0, "Al": 0.03, "Sr": 0.0}, "threshold_shift_V": -2.313, "largest_force_left_eV_per_angstrom": 0.096, "dopants": {"Al": {"effective_coordination_number": 4.14, "oxygen_bond_angstrom": 1.814, "share_of_its_oxygens_on_Si": 0.52, "share_of_its_oxygens_on_Hf": 0.43}, "Sr": {"effective_coordination_number": 4.54, "oxygen_bond_angstrom": 2.497, "share_of_its_oxygens_on_Si": 0.44, "share_of_its_oxygens_on_Hf": 0.56}}, "Si_O_Si_bridges": 41, "oxygens_on_one_Si": 13, "O_O_bonds": 0}, "structure_from_the_learned_potentials": {"cell_angstrom": [10.5, 10.5, 29.0], "elements": "O O O O O Si Si O O O O O O O Si O O Si O O O Si Si Si Si O O Si O O O Si O Si O O O O O O O Si O O O Si O Si O O Si Si O O Si O Si O O Si Si O O O Si O Si O O Si O Si O O O O Hf Hf O Hf Hf O O O O O O O O Hf O O Hf Hf O Hf O Hf Hf O O O Hf O Hf Hf O Hf O Hf O O O O Hf O Hf Hf O Hf O Hf O Hf O O O O O O O O O O O O O O O Hf Hf Hf O O Al Al O O Al Al O O O Al O O O O Sr Sr O O Al", "tags": "0001000011000001111000010111010011111001001001101011111011010011100111102112122122111112222121222111112112221121221212221112111222121122212121121111111111111111111", "positions_angstrom": [[8.595, 2.858, 5.414], [7.49, 2.323, 7.724], [4.572, 2.184, 8.009], [2.47, 8.99, 14.688], [8.938, 7.068, 8.665], [7.246, 3.088, 6.315], [4.482, 1.883, 6.419], [7.182, 4.684, 6.598], [6.273, 2.509, 13.802], [2.735, 0.022, 10.504], [0.291, 10.341, 8.079], [3.583, 8.041, 5.962], [9.866, 8.601, 6.372], [5.073, 6.066, 6.526], [10.054, 2.414, 6.016], [10.042, 4.559, 11.786], [1.956, 5.057, 12.24], [5.263, 1.738, 9.341], [5.783, 2.847, 10.287], [5.875, 2.416, 5.735], [7.478, 7.368, 6.564], [3.532, 6.531, 6.566], [8.811, 2.454, 8.646], [1.468, 10.132, 14.088], [6.568, 6.095, 7.101], [8.694, 3.703, 9.649], [0.446, 9.514, 12.953], [3.025, 1.034, 11.782], [2.935, 6.519, 8.087], [3.391, 4.683, 10.084], [10.207, 0.818, 5.678], [3.209, 9.513, 6.55], [2.373, 0.654, 13.171], [5.635, 7.708, 11.221], [5.566, 6.107, 11.297], [4.625, 0.988, 11.935], [8.956, 1.136, 9.559], [2.65, 5.409, 5.752], [6.499, 6.269, 8.722], [5.153, 0.16, 9.442], [4.184, 0.282, 6.174], [2.167, 3.931, 6.293], [1.015, 5.683, 9.834], [8.343, 9.506, 8.191], [10.048, 2.59, 7.626], [7.667, 6.916, 9.65], [2.516, 2.519, 11.322], [9.527, 10.202, 9.088], [8.299, 6.044, 10.807], [0.786, 3.398, 5.59], [3.031, 4.044, 11.569], [10.121, 8.643, 11.902], [9.951, 9.36, 10.424], [4.324, 8.396, 10.5], [0.678, 5.675, 11.438], [2.064, 4.099, 7.928], [3.798, 9.66, 9.627], [0.695, 0.546, 15.145], [1.741, 9.798, 5.954], [8.602, 4.484, 11.068], [8.673, 8.107, 7.396], [3.147, 9.31, 8.152], [0.358, 7.194, 11.804], [6.013, 8.198, 12.74], [7.391, 8.989, 13.287], [3.262, 2.797, 5.889], [2.335, 5.307, 8.998], [6.911, 8.185, 10.298], [7.223, 0.005, 12.839], [7.2, 2.63, 15.136], [2.398, 6.316, 19.182], [0.245, 10.005, 6.488], [3.82, 2.75, 23.519], [7.595, 6.311, 19.606], [5.994, 2.804, 16.23], [1.378, 2.749, 23.58], [8.734, 0.987, 19.443], [2.527, 4.499, 23.154], [9.027, 7.998, 21.565], [0.775, 9.73, 17.992], [10.439, 6.248, 22.055], [9.068, 9.754, 23.516], [2.367, 2.772, 19.769], [2.036, 6.36, 16.312], [4.894, 2.78, 19.885], [4.892, 6.426, 15.623], [0.135, 7.696, 18.176], [9.067, 2.753, 23.518], [6.626, 2.751, 23.573], [2.526, 0.999, 23.153], [6.307, 1.001, 21.754], [7.556, 8.039, 17.678], [7.773, 4.5, 23.147], [3.486, 4.475, 19.412], [1.378, 9.747, 23.578], [10.441, 2.75, 22.049], [9.03, 1.007, 21.562], [0.887, 2.777, 18.136], [3.37, 1.0, 19.448], [10.157, 9.76, 19.783], [4.917, 6.305, 19.859], [10.015, 1.04, 17.852], [2.526, 7.998, 23.155], [10.216, 3.017, 16.353], [8.854, 4.603, 19.461], [5.189, 6.251, 22.045], [6.303, 4.501, 21.756], [7.774, 8.0, 23.147], [9.747, 9.437, 16.567], [6.212, 9.748, 18.368], [3.779, 1.001, 21.568], [10.064, 6.212, 20.066], [6.627, 6.251, 23.571], [3.82, 9.753, 23.525], [8.996, 7.911, 19.444], [3.778, 8.005, 21.568], [3.466, 8.098, 19.408], [7.776, 1.001, 23.145], [1.055, 1.0, 21.764], [10.442, 9.748, 22.049], [10.252, 4.924, 17.902], [6.158, 2.645, 18.238], [1.984, 1.056, 17.897], [5.189, 2.75, 22.046], [2.329, 9.744, 19.764], [7.661, 9.658, 19.734], [10.173, 2.829, 19.81], [1.053, 4.501, 21.768], [1.38, 6.248, 23.586], [3.822, 6.251, 23.522], [4.932, 9.648, 19.926], [6.628, 9.752, 23.573], [7.362, 4.046, 11.97], [4.946, 8.01, 17.843], [9.024, 4.507, 21.563], [3.776, 4.505, 21.565], [9.068, 6.25, 23.527], [7.678, 2.798, 19.613], [1.055, 7.995, 21.767], [3.347, 7.732, 16.01], [5.188, 9.752, 22.05], [6.164, 6.255, 18.201], [7.64, 4.593, 17.708], [6.305, 8.002, 21.756], [8.666, 8.101, 16.197], [9.086, 4.627, 16.415], [7.537, 8.554, 14.826], [7.328, 0.912, 17.959], [6.057, 1.21, 12.798], [5.734, 4.352, 11.4], [2.3, 4.174, 17.705], [8.201, 1.386, 15.318], [4.372, 4.012, 12.439], [9.792, 1.217, 16.009], [4.988, 4.54, 17.991], [4.867, 0.907, 18.067], [8.021, 4.032, 15.068], [8.908, 6.372, 15.864], [3.779, 4.278, 15.8], [6.965, 6.044, 14.27], [8.656, 8.332, 12.508], [2.552, 8.72, 17.55], [1.119, 6.162, 17.877]]}, "structure_after_r2SCAN": {"cell_angstrom": [10.5, 10.5, 29.0], "elements": "O O O O O Si Si O O O O O O O Si O O Si O O O Si Si Si Si O O Si O O O Si O Si O O O O O O O Si O O O Si O Si O O Si Si O O Si O Si O O Si Si O O O Si O Si O O Si O Si O O O O Hf Hf O Hf Hf O O O O O O O O Hf O O Hf Hf O Hf O Hf Hf O O O Hf O Hf Hf O Hf O Hf O O O O Hf O Hf Hf O Hf O Hf O Hf O O O O O O O O O O O O O O O Hf Hf Hf O O Al Al O O Al Al O O O Al O O O O Sr Sr O O Al", "tags": "0001000011000001111000010111010011111001001001101011111011010011100111102112122122111112222121222111112112221121221212221112111222121122212121121111111111111111111", "positions_angstrom": [[8.595, 2.858, 5.414], [7.49, 2.323, 7.724], [4.572, 2.184, 8.009], [2.066, 9.238, 14.825], [8.938, 7.068, 8.665], [7.246, 3.088, 6.315], [4.482, 1.883, 6.419], [7.182, 4.684, 6.598], [5.924, 2.56, 13.711], [2.634, -0.004, 10.506], [0.291, 10.341, 8.079], [3.583, 8.041, 5.962], [9.866, 8.601, 6.372], [5.073, 6.066, 6.526], [10.054, 2.414, 6.016], [10.045, 4.551, 11.744], [1.927, 5.099, 12.215], [5.16, 1.74, 9.394], [5.654, 2.847, 10.347], [5.875, 2.416, 5.735], [7.478, 7.368, 6.564], [3.532, 6.531, 6.566], [8.811, 2.454, 8.646], [1.123, 10.354, 14.085], [6.568, 6.095, 7.101], [8.693, 3.715, 9.621], [0.27, 9.596, 12.903], [2.9, 1.026, 11.79], [2.935, 6.519, 8.087], [3.376, 4.693, 10.075], [10.207, 0.818, 5.678], [3.209, 9.513, 6.55], [2.149, 0.76, 13.157], [5.589, 7.671, 11.199], [5.557, 6.071, 11.315], [4.487, 0.878, 11.984], [8.968, 1.138, 9.553], [2.65, 5.409, 5.752], [6.499, 6.269, 8.722], [5.066, 0.163, 9.471], [4.184, 0.282, 6.174], [2.167, 3.931, 6.293], [1.01, 5.718, 9.813], [8.343, 9.506, 8.191], [10.048, 2.59, 7.626], [7.662, 6.907, 9.658], [2.509, 2.536, 11.267], [9.527, 10.202, 9.088], [8.275, 6.022, 10.806], [0.786, 3.398, 5.59], [2.994, 4.068, 11.554], [10.012, 8.642, 11.895], [9.904, 9.325, 10.397], [4.268, 8.355, 10.48], [0.642, 5.703, 11.416], [2.064, 4.099, 7.928], [3.733, 9.646, 9.658], [0.222, 0.854, 14.94], [1.741, 9.798, 5.954], [8.591, 4.464, 11.067], [8.673, 8.107, 7.396], [3.147, 9.31, 8.152], [0.293, 7.212, 11.808], [5.909, 8.22, 12.706], [7.297, 9.011, 13.258], [3.262, 2.797, 5.889], [2.335, 5.307, 8.998], [6.87, 8.163, 10.286], [7.15, 0.022, 12.763], [6.695, 2.766, 15.13], [1.62, 6.446, 19.104], [0.245, 10.005, 6.488], [3.024, 2.928, 23.497], [6.817, 6.488, 19.546], [5.424, 2.952, 16.154], [0.582, 2.927, 23.558], [8.017, 1.202, 19.426], [1.732, 4.677, 23.132], [8.232, 8.176, 21.543], [0.122, 9.954, 18.115], [9.643, 6.426, 22.033], [8.273, 9.932, 23.494], [1.588, 2.937, 19.796], [1.405, 6.492, 16.315], [4.122, 2.92, 19.839], [4.389, 6.561, 15.88], [-0.816, 7.891, 17.946], [8.272, 2.931, 23.496], [5.831, 2.929, 23.551], [1.731, 1.176, 23.131], [5.512, 1.179, 21.732], [6.94, 8.285, 17.605], [6.978, 4.678, 23.125], [2.764, 4.6, 19.358], [0.582, 9.925, 23.556], [9.645, 2.928, 22.027], [8.234, 1.185, 21.54], [0.207, 2.94, 18.111], [2.666, 1.184, 19.44], [9.394, 9.896, 19.782], [4.129, 6.494, 19.792], [9.365, 1.205, 17.896], [1.731, 8.175, 23.133], [9.599, 3.118, 16.342], [8.159, 4.782, 19.422], [4.393, 6.429, 22.023], [5.507, 4.679, 21.734], [6.978, 8.178, 23.125], [9.297, 9.785, 16.406], [5.508, 9.934, 18.353], [2.984, 1.179, 21.546], [9.307, 6.436, 20.003], [5.831, 6.429, 23.549], [3.024, 9.931, 23.503], [8.162, 8.088, 19.443], [2.983, 8.183, 21.546], [2.74, 8.242, 19.434], [6.981, 1.179, 23.123], [0.26, 1.178, 21.742], [9.647, 9.926, 22.027], [9.721, 5.019, 17.926], [5.444, 2.786, 18.198], [1.317, 1.171, 17.879], [4.394, 2.928, 22.024], [1.576, 9.911, 19.769], [6.892, 9.844, 19.749], [9.401, 3.004, 19.782], [0.258, 4.679, 21.746], [0.584, 6.426, 23.564], [3.027, 6.429, 23.5], [4.161, 9.84, 19.89], [5.832, 9.929, 23.551], [7.38, 3.953, 11.947], [4.222, 8.226, 17.83], [8.229, 4.684, 21.541], [2.98, 4.683, 21.543], [8.273, 6.428, 23.505], [6.913, 2.994, 19.574], [0.26, 8.173, 21.744], [2.743, 7.873, 16.133], [4.393, 9.93, 22.028], [5.409, 6.422, 18.115], [7.074, 4.805, 17.638], [5.509, 8.18, 21.734], [8.37, 8.238, 16.334], [8.564, 4.735, 16.401], [7.338, 8.63, 14.804], [6.648, 1.073, 17.936], [5.914, 1.151, 12.845], [5.734, 4.309, 11.526], [1.827, 4.074, 17.607], [7.642, 1.489, 15.349], [4.288, 4.083, 12.473], [9.255, 1.194, 15.969], [4.376, 4.675, 17.99], [4.174, 1.08, 18.031], [7.485, 4.18, 15.05], [8.508, 6.493, 15.896], [3.22, 4.362, 15.766], [6.461, 6.283, 14.51], [8.546, 8.323, 12.479], [1.763, 8.759, 17.619], [0.338, 6.46, 17.817]]}, "run_times": ["melt and quench of 2 cells with the learned potential PET-MAD, 64 runs (163 atoms): 3,071 to 5,896 s each on 4 vCPUs (AMD EPYC, Intel Xeon).", "r²SCAN relaxation, 128 runs (163 atoms): 116 to 960 s each on 16 vCPUs (AMD EPYC, Intel Xeon).", "HSE06 single point, 4 runs (163 atoms): 497 to 855 s each on 16 vCPUs (AMD EPYC, Intel Xeon)."]}